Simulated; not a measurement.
{"formula": "Y3RhO6", "space_group": "R-3", "property": "lattice thermal conductivity", "of": {"temperature_K": 300}, "method": {"name": "the phonons' Boltzmann equation with three-phonon, four-phonon and isotope scattering, and wave-like tunnelling between branches, on forces from r²SCAN", "program": "The DFT code, phono3py 4.13 and FourPhonon 1.3, with our own scripts for the force constants", "known_error": "In our test of r²SCAN near 300 K on 44 crystals that are bonded in three dimensions, it lay typically 13% above single crystals' measured values and 50% above polycrystals', and one in ten was off by a factor of 2."}, "notes": ["The conductivity is a mean over directions, for the perfect lattice as it is at 0 K, whether or not that survives to this temperature.", "The force constants were fitted to the forces in 70 randomly displaced supercells, with Born charges found by perturbation theory with r²SCAN.", "The strongest bonds set the cubic forces' share, which says little of a loosely held atom.", "The carriers' medians are weighted by the heat that each mode carries, and that of the free path needn't be the product of the other two. These medians follow whichever modes still carry the heat, so more scattering can raise them.", "Branches are counted from the lowest at each wavevector.", "The phonons' mesh has 375 wavevectors, and a listed mode's share of the heat is that of all its equivalent wavevectors together. The modes nearest Γ also stand for the longer waves that the mesh misses, so their shares, and those of the lowest frequencies, depend on the mesh.", "Tunnelling between branches is in the conductivity, and is left out of the shares of the heat and of the medians.", "The crystal is taken as perfectly ordered, and any mixing of its elements on one kind of site, as in a solid solution, would usually lower the conductivity, and greatly if their masses differ widely.", "An element's sites are numbered in the order in which the structure lists them.", "Wavevectors q are in the reciprocal axes of the conventional cell.", "The remaining notes are on the crystal's structure and ground state.", "In our tests on compounds of Rh, Ir, Pd, Pt or Au with oxygen or a halogen, the gap in r²SCAN was typically 30 to 50% narrower than HSE06's, which may itself be too wide."], "structure": {"cell": {"a": 9.46, "c": 10.572}, "sites": [["Y", "18f", 0.0439, 0.2668, 0.1982], ["Rh", "3a", 0, 0, 0], ["Rh", "3b", 0, 0, 0.5], ["O", "18f", 0.0291, 0.1885, 0.885], ["O", "18f", 0.0296, 0.207, 0.4025]], "relaxed_in": "r²SCAN", "starting_structure": "a calculated one from the Alexandria database"}, "values": {"conductivity_W_per_m_K": 12, "conductivity_by_axis_W_per_m_K": {"a": 14, "b": 14, "c": 9.4}, "isotopically_pure_conductivity_W_per_m_K": 12, "conductivity_in_100_nm_grains_W_per_m_K": 6.4, "conductivity_by_axis_within_one_100_nm_grain_W_per_m_K": {"a": 7.2, "b": 7.2, "c": 4.9}, "frequency_below_which_heat_is_carried_in_100_nm_grains_cm-1": {"50%": 87, "90%": 204}, "percent_of_heat_by_the_lowest_three_branches_in_100_nm_grains": 60, "lattice_thermal_diffusivity_mm2_per_s": 5.1, "isochoric_heat_capacity_MJ_per_m3_K": 2.4, "heat_carriers": {"median_free_path_nm": 90, "median_speed_km_per_s": 3.1, "median_lifetime_ps": 27, "percent_of_heat_capacity_that_carries_half_the_heat": 0.66}, "frequency_below_which_heat_is_carried_cm-1": {"50%": 63, "90%": 164}, "percent_of_heat_by_frequency_cm-1": {"0 to 25": 5, "25 to 50": 29, "50 to 75": 31, "75 to 100": 12, "100 to 125": 7, "125 to 150": 5, "150 to 175": 3, "175 to 200": 3, "200 to 225": 2, "over 225": 3}, "percent_of_heat_by_branch": {"1": 23, "2": 29, "3": 27, "4": 3, "5": 2, "6": 1, "7 to 60": 16}, "modes_that_carry_the_most_heat": [{"branch": 3, "at": "q = (1/5, 0, 0)", "equivalent_wavevectors": 6, "frequency_cm-1": 55, "speed_km_per_s": 6.7, "lifetime_ps": 48, "percent_of_heat": 8.4}, {"branch": 2, "at": "q = (1/5, 0, 0)", "equivalent_wavevectors": 6, "frequency_cm-1": 29, "speed_km_per_s": 3.5, "lifetime_ps": 97, "percent_of_heat": 4.9}, {"branch": 1, "at": "q = (1/5, 0, 0)", "equivalent_wavevectors": 6, "frequency_cm-1": 25, "speed_km_per_s": 3.0, "lifetime_ps": 120, "percent_of_heat": 4.5}, {"branch": 3, "at": "q = (0, 1/5, 1/5)", "equivalent_wavevectors": 6, "frequency_cm-1": 67, "speed_km_per_s": 6.4, "lifetime_ps": 35, "percent_of_heat": 4.5}, {"branch": 3, "at": "q = (1/5, 0, 1/5)", "equivalent_wavevectors": 6, "frequency_cm-1": 67, "speed_km_per_s": 6.3, "lifetime_ps": 27, "percent_of_heat": 3.5}, {"branch": 2, "at": "q = (1/5, 0, 1/5)", "equivalent_wavevectors": 6, "frequency_cm-1": 35, "speed_km_per_s": 3.4, "lifetime_ps": 84, "percent_of_heat": 3.1}, {"branch": 2, "at": "q = (0, 0, 1/5)", "equivalent_wavevectors": 2, "frequency_cm-1": 20, "speed_km_per_s": 3.1, "lifetime_ps": 230, "percent_of_heat": 2.4}, {"branch": 1, "at": "q = (0, 0, 1/5)", "equivalent_wavevectors": 2, "frequency_cm-1": 20, "speed_km_per_s": 3.1, "lifetime_ps": 230, "percent_of_heat": 2.4}], "heat_capacity_weighted_anharmonic_linewidth_percent_of_frequency": 1.1, "cubic_forces_at_classical_thermal_displacements_percent_of_harmonic": 15, "four_phonon_percent_of_heat_carrying_phonons_scattering": 2, "tunnelling_percent_of_conductivity": 4}, "ground_state": {"method": "r²SCAN", "program": "dft", "energy_above_hull_meV_per_atom": 32, "magnetic_order": "none"}, "notes_on_the_results": {"notes": ["The conductivity would be 2% higher without four-phonon scattering, and unchanged in the relaxation-time approximation.", "Our own correction for the longest sound waves, which phono3py's mesh samples poorly, gives 16% of the conductivity.", "The grains' walls are taken to scatter every phonon. The conductivity in grains includes 0.44 W/(m K) of tunnelling, which was calculated again with the walls' scattering added to the modes' widths. The values by axis within one grain include tunnelling.", "Tunnelling isn't calculated again for the mean values without four-phonon scattering and with one isotope of each element, but is held at 0.44 W/(m K).", "By the fitted force constants, the lowest optical mode at Γ is 116 cm⁻¹, with 78% of its kinetic energy on Y and 16% on O; and the lowest mode of the waves that double the cell, at q = (1/2, 0, 1/2), is 64 cm⁻¹, with 66% of its kinetic energy on Y, 18% on O (12% on O2) and 16% on Rh (16% on Rh2). A mode can be low because its atoms are heavy, so these shares needn't show which atom is held most loosely.", "A separate calculation of its harmonic spectrum, by frozen waves, found no imaginary mode at its own wavevectors."]}, "run_times": {"this_property": ["Drawing of randomly displaced supercells: 2 s on 4 vCPUs (AMD EPYC).", "r²SCAN single point, 68 runs: from 7 s (80 atoms, 4 k-points) to 25 s (100 atoms, 2×2×2 k-mesh) on 16 vCPUs, summing to 15 min.", "r²SCAN single point, 6 runs (60 atoms, 4 k-points): 17 to 21 s each on 4 vCPUs (AMD EPYC), summing to 2.0 min.", "r²SCAN DFPT permittivity and Born charges with their ground state (20 atoms, 54 k-points, further k-points of its own for the field's response): 15 s on 16 vCPUs (AMD EPYC).", "phono3py and FourPhonon, phonon Boltzmann transport with three-phonon scattering and randomly sampled four-phonon processes, after a fit of force constants to given forces (20 atoms, 375 three-phonon q-points): 7.2 min on 16 vCPUs (AMD EPYC).", "Together these used 6.2 vCPU-hours."]}}